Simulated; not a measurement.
{"formula": "V3PdAg", "space_group": "I4mm", "property": "relaxed structure and formation energy", "method": {"name": "r²SCAN", "program": "dft", "known_error": "On magnetic metals in our tests, it missed measured formation enthalpies by 0.08 eV per atom and volumes by 2% on average. Its competing phases and elements may have used any of our builds. Put on one zero, their energies agreed within 0.13 meV per atom in nine of ten, but about one magnetic run in fifty ended in another state."}, "notes": ["A learned potential took the relaxation's first steps, and DFT finished it. No distortion of lower symmetry was looked for, except any that an order of spins or orbitals brings, so the crystal may be unstable against one.", "The hull is built from a list of measured and predicted phases of these elements, in the same method. Most of those were relaxed by a learned potential and then loosely by DFT, which in a few left the potential's cell as it was.", "In our tests the cohesive energies of 22 transition metals missed by 0.4 eV per atom on average, and a compound carries its elements' errors in proportion.", "The states at the Fermi level are averaged over about 0.1 eV.", "A label such as V1 counts that element's sites, in the structure's order.", "The formation energy is relative to bcc V, fcc Pd (ferromagnetic in r²SCAN, unlike the real metal; the moments lower that metal by about 10 meV per Pd atom) and fcc Ag.", "Our list of phases has no other structure of this formula, so none was compared.", "r²SCAN can give a metal moments that are too large, or that the real one lacks, and can choose the wrong order.", "r²SCAN's large moments on V made several metals' volumes over 5% too large in our tests."], "values": {"formation_energy_eV_per_atom": -0.059, "energy_above_hull_meV_per_atom": 72, "cohesive_energy_eV_per_atom": 4.26, "band_gap_eV": 0.0, "states_at_fermi_level_per_eV_per_atom": 0.79, "unenhanced_sommerfeld_coefficient_mJ_per_K2_per_mol_of_atoms": 1.86, "density_g_per_cm3": 8.32, "volume_Å3_per_atom": 14.65, "magnetic_order": "antiferromagnetic", "kind_of_order_is_decided_in_this_method": true, "net_moment_μB_per_formula_unit": 0.0, "dimensions_of_bonding": 3, "is_polar": true, "nearest_neighbours_Å": {"V–V": 2.55, "V–Pd": 2.63, "V–Ag": 2.79}, "neighbours": {"V1": "9 V (4 at 2.55, 1 at 2.82 and 4 at 3.02 Å) and 4 Ag at 2.79 Å", "V2": "9 V (4 at 2.57, 1 at 2.82 and 4 at 3.02 Å) and 4 Pd at 2.63 Å", "V3": "12 V (4 at 2.55, 4 at 2.57 and 4 at 3.02 Å), 1 Pd at 2.97 Å and 1 Ag at 3.18 Å", "Pd": "5 V (4 at 2.63 and 1 at 2.97 Å), 4 Ag at 2.84 Å and 4 Pd at 3.02 Å", "Ag": "5 V (4 at 2.79 and 1 at 3.18 Å), 4 Pd at 2.84 Å and 4 Ag at 3.02 Å"}, "lowest_mixture_of_other_formulas": [{"formula": "V5Pd", "space_group": "C2/m", "share_of_atoms": 0.514, "formation_energy_eV_per_atom": -0.126, "structure_is_by_analogy": true}, {"formula": "V3Pd2", "space_group": "I4/mmm", "share_of_atoms": 0.286, "formation_energy_eV_per_atom": -0.228, "structure_is_from": "OQMD"}, {"formula": "Ag", "share_of_atoms": 0.2}], "energy_above_that_mixture_meV_per_atom": 72}, "structure": {"cell": {"a": 3.023, "c": 16.025}, "sites": [["V", "2a", 0, 0, 0], ["V", "2a", 0, 0, 0.1761], ["V", "2a", 0, 0, 0.5865], ["Pd", "2a", 0, 0, 0.7719], ["Ag", "2a", 0, 0, 0.3883]], "relaxed_in": "r²SCAN", "before_relaxation": {"source": "a calculated one from the Open Quantum Materials Database", "space_group": "I4mm", "cell": {"a": 2.997, "c": 16.095}, "sites": [["V", "2a", 0, 0, 0], ["V", "2a", 0, 0, 0.1705], ["V", "2a", 0, 0, 0.5829], ["Pd", "2a", 0, 0, 0.7671], ["Ag", "2a", 0, 0, 0.3875]]}}, "run_times": {"relaxation_and_ground_state": ["The learned potential PET-OMat, first guess at the structure, which DFT may not use (5 atoms): 8 s on 4 vCPUs (AMD EPYC).", "r²SCAN single point, 11 runs: from 8 s (5 atoms, 128 k-points, spin-polarised) to 42 s (10 atoms, 256 k-points, spin-polarised, light settings) on 4 vCPUs, summing to 3.4 min.", "r²SCAN single point (10 atoms, 576 k-points, spin-polarised): 25 s on 16 vCPUs (AMD EPYC).", "r²SCAN relaxation, 3 runs (5 atoms): from 10 s (576 k-points, 5 steps) to 34 s (1,152 k-points, 6 steps) on 4 vCPUs, summing to 54 s.", "r²SCAN relaxation (10 atoms, 280 k-points, spin-polarised, 6 steps): 16 s on 16 vCPUs (AMD EPYC).", "r²SCAN single point with band energies (10 atoms, 576 k-points, bands at 262 k-points, spin-polarised): 36 s on 16 vCPUs (AMD EPYC).", "Together these used 38 vCPU-minutes."]}}